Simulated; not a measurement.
{"formula": "TlCeCu2F8", "space_group": "I422", "property": "refractive index and optical absorption", "method": {"name": "r²SCAN+U by independent particles, moved to HSE06's gap, without excitons, local fields, phonons or spin–orbit coupling", "program": "dft", "known_error": "We have no test on magnets, and in our tests on 54 other crystals with direct gaps over 1.2 eV, it missed the refractive index measured below the gap by 3% on average."}, "notes": ["Spin–orbit coupling, which is left out, splits a partly filled f shell, and may change the gap and this spectrum markedly.", "The onsets share the error of HSE06's gap. In our tests on 44 magnetic insulators of 3d metals, HSE06 missed the measured gap, mostly an edge of absorption, by 0.7 eV on average, and was usually too wide.", "Coordinates of k are in the reciprocal axes of the conventional cell.", "The remaining notes are on the crystal's structure and ground state.", "r²SCAN+U can choose the wrong magnetic order, or give one to a crystal that really has none."], "caution": "Some of these results are doubtful; see the notes after them.", "values": {"refractive_index_at_long_wavelengths": 1.87, "electronic_permittivity": 3.51, "refractive_index_at_589_nm": 1.28, "refractive_index_at_589_nm_by_polarisation": {"across c": 1.37, "along c": 0.86}, "birefringence_at_long_wavelengths": 0.204, "birefringence_at_589_nm": 1.772, "abbe_number": null, "onset_of_direct_absorption_at_1_per_μm_eV": 1.92, "onset_above_band_gap_eV": 0.02, "onset_of_direct_absorption_at_10_per_μm_eV": 1.93, "direct_absorption_at_589_nm_per_μm": 51, "efficiency_of_an_ideal_solar_cell_0.5_μm_thick_by_direct_absorption_percent": 10.3}, "structure": {"cell": {"a": 5.909, "c": 10.501}, "sites": [["Tl", "2a", 0, 0, 0], ["Ce", "2b", 0, 0, 0.5], ["Cu", "4d", 0, 0.5, 0.25], ["F", "16k", 0.1325, 0.3081, 0.6257]], "relaxed_in": "r²SCAN+U (U = 1 eV on Ce)", "starting_structure": "a calculated one, made by putting other elements into a structure from the Materials Project or the Crystallography Open Database and relaxing it with the learned potential PET-OMat"}, "ground_state": {"method": "r²SCAN+U", "program": "dft", "energy_above_hull_meV_per_atom": 39, "magnetic_order": "ferrimagnetic", "kind_of_order_is_decided_in_this_method": false}, "notes_on_the_results": {"notes": ["Every transition is moved up by 1.74 eV, which makes the least direct gap 1.92 eV, as in HSE06. The band gap in HSE06 is 1.90 eV, and without phonons nothing is absorbed between the two.", "The transition across r²SCAN+U's least direct gap, at the zone-boundary point k = (0.5, 0.5, 0), is weak: its Kane energy 2|p|²/m is 0.02 eV, as a mean over polarisations (0.00 across c and 0.04 along c). No transition at that point up to 3.0 eV higher has a mean Kane energy of 1 eV. But absorption is strong just above that gap, so the transition across the least direct gap doesn't describe the edge.", "Up to 9 eV, the mean ε₂, smoothed by 0.1 eV, has 6 peaks, of which the lowest in energy and the most prominent are 9.1 at 2.0 eV, 2.0 at 7.2 eV, 2.5 at 8.1 eV and 2.3 at 8.9 eV.", "Light of 589 nm lies above the direct gap, so the index there is the real part of a complex one, which we haven't tested and which can change fast with the wavelength. The mean index doesn't rise from 656 nm to 486, where it is 3.29 and 1.08, so it has no Abbe number.", "The mean indices, the absorption, its onsets and the efficiency are from n and k averaged over the three principal polarisations, whose permittivities are the eigenvalues of the complex tensor. The electronic permittivity is the mean of those eigenvalues in the static limit, and so needn't be the mean index squared. At 589 nm the three polarisations have indices of 0.62, 0.83 and 2.40, and coefficients 4πk/λ of 48, 78 and 28 per μm. The calculated state has less symmetry than the space group, so the principal polarisations aren't those that the space group singles out, and this spectrum is that of one domain. A figure across c is from ε averaged over that plane. Where the polarisations differ much, a real film or powder can be far from their mean, depending on its grains' size and orientation. For the first polarisation, ε₁ is negative, and a flat face would reflect 68% of the light, so the coefficient says how fast light dies away inside the crystal, and not how much of a beam is absorbed. For the second polarisation, ε₁ is negative, and a flat face would reflect 80% of the light, so the coefficient says how fast light dies away inside the crystal, and not how much of a beam is absorbed. Strong transitions at lower photon energies push at least one polarisation's ε₁ near or below zero there. Local fields and those transitions' lifetimes would move and weaken that resonance, so the values at this wavelength are only rough.", "Sunlight (AM1.5G) offers 17.0 mA/cm² above the band gap of 1.90 eV, of which a film 500 nm thick on a mirror, with no reflection at its front, absorbs 7.1. With only the radiative loss of a perfect absorber with that gap, a film's efficiency would be 10.3%. That is as uncertain as the absorption near the edge.", "At photon energies where a polarisation has a negative ε₁ and an ε₂ under 0.05, it reflects light and hardly absorbs it, so its k counts as zero in the absorption, the onsets and the efficiency. That holds for a uniform film, and for these smeared lines, which have no far tails. Lines with tails could absorb much of that light, and so could a film of very fine grains, unless all three ε₁ are negative. Counting that k would raise the efficiency from 10.3 to 14.3%.", "The shift exceeds the gap that it corrects, so the strength of the absorption near the edge is uncertain. Where that absorption is strong, the index is uncertain too, even at long wavelengths. In a magnet one shift for all transitions is crude, and those within an ion's own shell, which colour many such crystals, are missing. Its magnetic order, with its orbitals, has less symmetry than the given structure, and so adds to any difference between polarisations. Domains, or warmth, would average that part out. With Tl, spin–orbit coupling could lower the edge by anything from almost nothing to about 1.2 eV, and no value from this spectrum is corrected for that. If p, d or f levels of Tl form a band edge, spin–orbit coupling mixes them, which can brighten a weak or forbidden transition, though not one that parity forbids. r²SCAN+U misplaces the f levels of Ce, so the transitions from or to them are unreliable.", "The order of its spins splits polarisations that the given structure makes alike, so the spread of the onsets is unsure, and the birefringence may owe something to that order.", "The remaining notes are on the crystal's structure and ground state.", "The magnetic order is undecided, since the lowest states are too close to rank with confidence.", "The gap depends on the order: in r²SCAN+U and on the same k-points, another state, with opposed spins and no net moment, has a gap that is 0.08 eV wider.", "An order of the f orbitals shifts atoms by up to 0.03 Å, which is averaged out in the structure that is given.", "The crystal has moments on Cu, which has no U, and in our tests on such compounds so narrow a gap in r²SCAN+U was typically a seventh of HSE06's."]}, "run_times": {"this_property": ["HSE06 single point with band energies (12 atoms, 45 k-points, bands at 7 k-points, spin-polarised): 8.1 min on 16 vCPUs (AMD EPYC).", "r²SCAN+U single point with independent-particle optics, 2 runs (12 atoms, 480 k-points, spin-polarised): 4.4 min (1 k-point for the optics, 27 empty bands) and 21 min (51 empty bands, k·p interpolation between the k-points) on 16 vCPUs.", "Together these used 8.8 vCPU-hours."]}}